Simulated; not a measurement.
{"formula": "InGaN2", "space_group": "Pmc2_1", "property": "Raman spectrum", "method": {"name": "harmonic modes at Γ, from force constants, Born charges and Raman tensors by perturbation theory in r²SCAN, with Placzek's formula for a powder's areas at 532 nm and 300 K, off resonance", "program": "The DFT code, with our own scripts for the modes, their symmetries and their areas", "known_error": "In our tests on 40 insulators, half of 110 measured Raman lines were met within 1.4%, and nine in ten within 7%; the line of largest area was the one that is measured strongest in 8 of 10 crystals (whose spectra we took from memory), and no efficiency was set against a measured one."}, "notes": ["Strongest means of largest area. Widths aren't calculated, and a narrow line may stand taller.", "Only a few kinds of bond are examined in naming a mode's motion, so it may also stretch others."], "caution": "Some of these results are doubtful; see the notes after them.", "structure": {"cell": {"a": 3.344, "b": 5.855, "c": 5.452}, "sites": [["In", "2a", 0, 0.1736, 0], ["Ga", "2b", 0.5, 0.3394, 0.499], ["N", "2a", 0, 0.1838, 0.6014], ["N", "2b", 0.5, 0.3573, 0.1423]], "relaxed_in": "r²SCAN", "starting_structure": "an ordered model of a disordered alloy, made by putting other elements into a structure from the Materials Project or the Crystallography Open Database and relaxing it with the learned potential PET-OMat"}, "values": {"lines_allowed_by_symmetry": 21, "strongest_line_cm-1": 600, "strongest_line_percent_of_area": 15, "strongest_line_efficiency_1e-9_per_cm_per_sr": 180, "total_efficiency_1e-9_per_cm_per_sr": 1200, "lines": [{"frequency_cm-1": 92, "symmetry": "A2", "area_percent_of_strongest": 29, "kinetic_energy_and_motion": "In 92%"}, {"frequency_cm-1": 107, "symmetry": "A1", "area_percent_of_strongest": 5, "kinetic_energy_and_motion": "In 66%, Ga 25%"}, {"frequency_cm-1": 130, "symmetry": "A2", "area_percent_of_strongest": 19, "kinetic_energy_and_motion": "Ga 87%"}, {"frequency_cm-1": 141, "symmetry": "B2", "area_percent_of_strongest": "<1", "kinetic_energy_and_motion": "In 73%, Ga 22%"}, {"frequency_cm-1": 155, "symmetry": "B1", "area_percent_of_strongest": 12, "kinetic_energy_and_motion": "Ga 54%, In 39%"}, {"frequency_cm-1": 193, "symmetry": "A1", "area_percent_of_strongest": 13, "kinetic_energy_and_motion": "Ga 57%, In 38%"}, {"frequency_cm-1": 247, "symmetry": "B2", "area_percent_of_strongest": 2, "kinetic_energy_and_motion": "Ga 54%, In 41%"}, {"frequency_cm-1": 271, "symmetry": "A1", "area_percent_of_strongest": 32, "kinetic_energy_and_motion": "Ga 65%, In 33%"}, {"frequency_cm-1": 292, "symmetry": "B2", "area_percent_of_strongest": 2, "kinetic_energy_and_motion": "Ga 73%, In 25%"}, {"frequency_cm-1": 479, "symmetry": "A1", "area_percent_of_strongest": 98, "kinetic_energy_and_motion": "N 87%"}, {"frequency_cm-1": 487, "symmetry": "B1", "area_percent_of_strongest": 25, "kinetic_energy_and_motion": "N 85%; stretches Ga–N"}, {"frequency_cm-1": 495, "symmetry": "A2", "area_percent_of_strongest": 66, "kinetic_energy_and_motion": "N 88%; stretches Ga–N"}, {"frequency_cm-1": 511, "symmetry": "B2", "area_percent_of_strongest": 34, "kinetic_energy_and_motion": "N 86%; stretches Ga–N"}, {"frequency_cm-1": 519, "symmetry": "A1", "area_percent_of_strongest": 98, "kinetic_energy_and_motion": "N 90%; stretches Ga–N"}, {"frequency_cm-1": 521, "symmetry": "A2", "area_percent_of_strongest": 47, "kinetic_energy_and_motion": "N 93%"}, {"frequency_cm-1": 525, "symmetry": "B2", "area_percent_of_strongest": 3, "kinetic_energy_and_motion": "N 94%"}, {"frequency_cm-1": 550, "symmetry": "B1", "area_percent_of_strongest": 10, "kinetic_energy_and_motion": "N 95%"}, {"frequency_cm-1": 600, "symmetry": "A1", "area_percent_of_strongest": 100, "kinetic_energy_and_motion": "N 97%; stretches Ga–N"}, {"frequency_cm-1": 622, "symmetry": "B2", "area_percent_of_strongest": 24, "kinetic_energy_and_motion": "N 96%"}, {"frequency_cm-1": 646, "symmetry": "A1", "area_percent_of_strongest": 47, "kinetic_energy_and_motion": "N 97%; stretches Ga–N"}, {"frequency_cm-1": 662, "symmetry": "B2", "area_percent_of_strongest": 6, "kinetic_energy_and_motion": "N 98%; stretches Ga–N"}], "optical_modes_by_where_symmetry_allows_them": {"Raman": "4A2", "Raman and infrared": "7A1 + 3B1 + 7B2"}, "mean_electronic_permittivity": 6.72}, "ground_state": {"method": "r²SCAN", "program": "dft", "energy_above_hull_meV_per_atom": 33, "magnetic_order": "none"}, "notes_on_the_results": {"notes": ["The line at 519 cm⁻¹ is 98% as strong as the strongest, so a small error could make them change places.", "In the vibration at 600 cm⁻¹, with the largest move of an atom taken as 0.1 Å, the first-order changes of length include −0.03 to +0.10 Å for Ga–N (1.94 to 1.98 Å long, and changing most at 1.95) and −0.06 to −0.04 Å for In–N (2.13 to 2.17 Å long, and changing most at 2.17).", "With a least direct gap of only 0.85 eV in r²SCAN, the Raman strengths are rough, and in our test a gap of 1.2 eV gave ZnO the wrong strongest line. They grow fast as a gap narrows, so any error in the gap shows in them, and a laser of 2.33 eV that is near the real gap, or above it, gives other strengths, by resonance.", "Polar modes are given at their transverse frequencies, with only the Raman area that is scattered within about 15 cm⁻¹ of those. Their longitudinal and oblique waves scatter at other frequencies, up to 683 cm⁻¹, and are left out of the lines, the total and the shares.", "A separate calculation of its harmonic spectrum, by frozen waves, found no imaginary mode at its own wavevectors.", "The remaining notes are on the crystal's structure and ground state.", "At its size, the gap in r²SCAN is typically 20 to 40% too narrow, by our tests, and can be under half the real one."]}, "run_times": {"this_property": ["r²SCAN DFPT Γ-point phonons, permittivity and Born charges with their ground state (8 atoms, 224 k-points, further k-points of its own for the field's response): 33 s on 16 vCPUs (AMD EPYC).", "r²SCAN DFPT Raman tensors and χ⁽²⁾ with their ground state (8 atoms, 140 k-points, 672-point k-mesh for the density and further k-points of its own for the field's response): 2.4 min on 16 vCPUs (AMD EPYC).", "Together these used 47 vCPU-minutes."]}}